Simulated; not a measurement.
{"material": "amorphous SiO₂/largely crystalline HfO₂ with an oxide layer of 75% Nb and 25% Ac", "family": "dipole layers between amorphous silica and largely crystalline hafnia", "design": {"dopant": "Ac", "codopant": "Nb", "share": 75}, "added_cations_1e14_per_cm2": {"Ac": 1.81, "Nb": 5.44}, "method": "Learned potentials made this structure. NEP89 quenched the two films, and PET-MAD relaxed them, and then, with every mass set to 25 u, melted the middle of the stack at 5000 K, held it at 3200 K for 4.5 ps, cooled it to 1400 K in 9 ps and then to 100 K, and relaxed it. r²SCAN at 500 eV (PAW, Γ point, dipole correction) then relaxed it for up to 12 steps, towards 0.12 eV/Å. Atoms tagged 0 stayed where the potentials put them, and those tagged 2 moved as one body. The undoped stacks' and crystalline oxides' values were calculated beforehand in the DFT code, with the same PAW files. A threshold shift is the vacuum step of a blank, which is the same stack with a layer of HfO₂, less this stack's.", "check_against_measurements": "This method missed its check: for six elements, differences between mean shifts were 0.32 V off, where 0.25 was allowed and predicting no change gives 0.44. That supports a large change's direction, and not its size. The other quantities are unchecked. No measured shift was compared for Ac. No measured shift was compared for Nb.", "limits": "There is no silicon channel, gate metal or fixed charge, and the layer was put at the interface by hand. The potentials have no explicit long-range electrostatics. PET-MAD's energies favour large dipoles more than r²SCAN's do, so it probably exaggerates differences between layers. The slab's free faces can set its gap. The melt's height is fixed by an assumed volume for each oxide, which the added thickness mostly repeats.", "note": "This is one small glass. Its step scatters from glass to glass by 0.6 to 1.2 V, depending on the layer, so only the mean of many is a prediction. A state's shares are as the DFT code divides it among the atoms, and another division would give other shares.", "zero_of_the_shifts": "The blank only adds HfO₂ to HfO₂, which should shift nothing, yet its vacuum step lies 0.26 ± 0.05 V from that of the stack with no layer, for an unknown cause. So the zero of these shifts is unsure by about that much, and those from the blank were mostly more negative than the measured ones. This layer's mean shift is negative from the blank and positive from the stack with no layer, so the calculation doesn't show which way it moves a threshold.", "threshold_shift_of_all_cells_V": {"mean": -0.181, "standard_error": 0.074, "cells": 128, "mean_from_the_stack_with_no_layer": 0.084}, "r2SCAN": {"vacuum_step_hafnia_less_silica_eV": -1.755, "slab_gap_eV": 3.05, "highest_filled_state_shares": {"Si": 0.0, "O": 0.95, "Hf": 0.05, "Nb": 0.0, "Ac": 0.0}, "lowest_empty_state_shares": {"Si": 0.0, "O": 0.37, "Hf": 0.03, "Nb": 0.6, "Ac": 0.01}, "threshold_shift_V": -0.647, "largest_force_left_eV_per_angstrom": 0.118, "dopants": {"Ac": {"effective_coordination_number": 6.5, "oxygen_bond_angstrom": 2.558, "share_of_its_oxygens_on_Si": 0.23, "share_of_its_oxygens_on_Hf": 0.46}, "Nb": {"effective_coordination_number": 4.58, "oxygen_bond_angstrom": 1.91, "share_of_its_oxygens_on_Si": 0.09, "share_of_its_oxygens_on_Hf": 0.5}}, "Si_O_Si_bridges": 46, "oxygens_on_one_Si": 4, "O_O_bonds": 0}, "structure_from_the_learned_potentials": {"cell_angstrom": [10.5, 10.5, 30.0], "elements": "Si O O O O O Si Si Si O O Si O O O O Si O Si O O Si Si O O O Si O O Si O O Si Si O Si O Si O O Si Si Si O O O O O Si O O O O O O O O O Si O O O Si O Si O Si O O O Si O Hf Hf Hf O O O O O O O O O O O O Hf Hf Hf O O Hf Hf Hf O Hf Hf O Hf Hf O O O O O Hf O O O Hf Hf O Hf O O O Hf O Hf O O O O O O O O Hf O O O O O O Hf Hf Hf O Hf O O O O O O Nb O O O O O O O O Ac Nb Nb O O O O O O Nb O Ac Nb O Nb", "tags": "11100010111010010101100000010100011110001100100101010010101101101001010122221122211221111112112221212121112211112111221221111222221221212221112211111111111111111111111111", "positions_angstrom": [[1.476, 1.887, 12.454], [9.038, 5.154, 9.848], [4.104, 0.134, 9.597], [1.648, 9.165, 5.65], [3.771, 7.743, 5.272], [7.476, 1.032, 5.913], [3.756, 0.533, 11.152], [8.667, 5.42, 8.326], [6.991, 3.98, 12.257], [0.232, 9.05, 12.312], [6.593, 3.591, 10.732], [5.131, 8.196, 6.059], [0.528, 5.511, 11.471], [7.151, 5.95, 8.206], [3.136, 3.356, 7.215], [5.014, 7.157, 12.017], [9.757, 3.975, 6.304], [8.467, 4.677, 12.304], [4.71, 3.02, 7.187], [4.451, 2.022, 11.291], [1.949, 4.416, 9.368], [0.182, 9.459, 6.266], [2.316, 7.725, 5.968], [6.136, 0.165, 7.935], [9.752, 8.157, 5.928], [8.655, 4.036, 7.492], [6.038, 0.501, 6.375], [2.249, 0.704, 11.653], [9.465, 2.635, 5.498], [1.814, 4.616, 10.996], [4.958, 1.707, 6.249], [1.26, 6.576, 5.549], [10.224, 6.617, 6.113], [4.713, 8.354, 11.003], [9.629, 2.228, 17.46], [5.66, 2.392, 10.211], [7.734, 2.227, 19.163], [5.891, 5.716, 7.217], [1.317, 1.88, 8.517], [0.708, 3.971, 7.021], [5.732, 10.324, 9.414], [4.423, 5.778, 12.622], [0.189, 0.71, 8.675], [9.818, 6.382, 7.685], [8.841, 7.995, 14.074], [0.458, 9.828, 7.842], [9.933, 0.17, 5.55], [6.512, 1.005, 10.221], [9.016, 1.282, 6.266], [1.436, 3.138, 11.474], [6.062, 6.858, 6.043], [10.339, 0.328, 10.18], [9.345, 1.273, 7.887], [4.539, 5.926, 8.109], [3.626, 7.727, 9.941], [2.402, 7.455, 7.578], [1.845, 2.266, 13.936], [9.585, 5.311, 5.375], [10.025, 10.408, 11.696], [3.189, 5.183, 11.716], [4.741, 8.423, 7.63], [4.26, 9.655, 11.901], [9.403, 5.622, 11.333], [5.104, 2.772, 8.731], [9.209, 8.385, 12.592], [5.697, 9.625, 5.552], [1.774, 3.389, 8.086], [10.423, 1.239, 12.583], [5.662, 4.224, 6.617], [5.732, 4.848, 12.797], [3.788, 7.325, 8.385], [5.984, 8.873, 10.103], [4.335, 4.508, 24.288], [7.835, 9.761, 24.306], [6.084, 1.844, 23.192], [7.835, 0.729, 22.914], [2.813, 7.282, 21.047], [4.184, 4.196, 16.145], [6.086, 8.466, 24.676], [4.336, 3.255, 22.703], [7.838, 8.51, 22.721], [6.098, 7.272, 20.977], [3.647, 8.057, 16.139], [6.082, 5.656, 24.721], [6.081, 0.41, 24.728], [7.695, 7.572, 18.853], [7.512, 4.89, 19.177], [2.822, 5.965, 19.571], [4.333, 8.644, 20.634], [6.016, 6.387, 19.013], [6.1, 9.876, 20.107], [4.335, 0.728, 22.906], [9.336, 6.263, 19.231], [0.978, 3.242, 20.569], [4.334, 9.762, 24.303], [0.834, 0.729, 22.907], [0.834, 4.51, 24.294], [7.977, 3.489, 20.703], [4.337, 8.508, 22.72], [6.17, 0.812, 18.551], [7.833, 4.508, 24.292], [5.864, 6.334, 16.914], [2.584, 0.412, 24.724], [2.279, 3.679, 18.746], [6.098, 2.612, 21.075], [2.696, 5.883, 17.288], [2.586, 7.098, 23.201], [9.581, 3.216, 24.667], [9.519, 2.122, 21.013], [10.481, 9.974, 15.701], [4.212, 3.226, 20.587], [9.392, 0.946, 19.17], [9.588, 8.468, 24.677], [7.82, 8.701, 20.623], [9.805, 4.485, 20.248], [8.525, 9.804, 11.986], [7.835, 5.984, 22.908], [9.584, 1.847, 23.196], [9.446, 5.11, 17.343], [9.586, 7.099, 23.202], [2.586, 5.657, 24.721], [2.736, 9.971, 14.79], [0.837, 1.489, 19.311], [9.234, 7.178, 20.979], [2.618, 2.017, 21.041], [2.586, 3.217, 24.659], [0.83, 3.256, 22.71], [9.586, 0.412, 24.728], [2.585, 1.845, 23.19], [7.834, 3.256, 22.706], [6.503, 2.256, 16.924], [9.584, 5.657, 24.722], [0.836, 5.981, 22.907], [0.895, 6.168, 18.922], [0.835, 8.507, 22.72], [8.163, 3.498, 17.395], [0.835, 9.763, 24.302], [6.085, 7.099, 23.2], [6.083, 3.214, 24.661], [2.624, 0.805, 18.774], [9.978, 7.518, 17.465], [4.294, 7.436, 18.973], [4.336, 5.981, 22.903], [2.585, 8.469, 24.674], [1.96, 9.692, 17.646], [5.13, 1.083, 14.797], [4.213, 6.284, 16.03], [9.284, 9.918, 20.36], [8.973, 7.15, 11.57], [2.427, 1.733, 16.794], [7.009, 2.644, 13.174], [4.695, 4.906, 19.534], [2.495, 4.584, 21.004], [4.417, 1.869, 19.025], [3.144, 10.014, 20.095], [10.367, 1.9, 15.163], [2.61, 3.553, 16.871], [4.599, 9.892, 15.503], [3.974, 6.095, 14.164], [8.218, 3.375, 15.414], [5.956, 8.867, 14.985], [8.023, 0.624, 15.002], [1.054, 4.258, 16.048], [1.14, 7.23, 15.515], [0.646, 6.083, 16.928], [7.954, 10.442, 18.023], [8.2, 8.764, 16.143], [1.58, 9.093, 15.953], [4.969, 10.281, 17.315], [6.843, 1.966, 14.957]]}, "structure_after_r2SCAN": {"cell_angstrom": [10.5, 10.5, 30.0], "elements": "Si O O O O O Si Si Si O O Si O O O O Si O Si O O Si Si O O O Si O O Si O O Si Si O Si O Si O O Si Si Si O O O O O Si O O O O O O O O O Si O O O Si O Si O Si O O O Si O Hf Hf Hf O O O O O O O O O O O O Hf Hf Hf O O Hf Hf Hf O Hf Hf O Hf Hf O O O O O Hf O O O Hf Hf O Hf O O O Hf O Hf O O O O O O O O Hf O O O O O O Hf Hf Hf O Hf O O O O O O Nb O O O O O O O O Ac Nb Nb O O O O O O Nb O Ac Nb O Nb", "tags": "11100010111010010101100000010100011110001100100101010010101101101001010122221122211221111112112221212121112211112111221221111222221221212221112211111111111111111111111111", "positions_angstrom": [[1.476, 1.864, 12.531], [9.037, 5.122, 9.842], [4.099, 0.117, 9.632], [1.648, 9.165, 5.65], [3.771, 7.743, 5.272], [7.476, 1.032, 5.913], [3.772, 0.514, 11.199], [8.667, 5.42, 8.326], [6.948, 3.945, 12.267], [0.24, 9.009, 12.303], [6.571, 3.593, 10.729], [5.131, 8.196, 6.059], [0.499, 5.416, 11.507], [7.151, 5.95, 8.206], [3.136, 3.356, 7.215], [5.015, 7.107, 11.991], [9.757, 3.975, 6.304], [8.419, 4.655, 12.308], [4.71, 3.02, 7.187], [4.457, 2.009, 11.296], [1.928, 4.394, 9.381], [0.182, 9.459, 6.266], [2.316, 7.725, 5.968], [6.136, 0.165, 7.935], [9.752, 8.157, 5.928], [8.655, 4.036, 7.492], [6.038, 0.501, 6.375], [2.296, 0.673, 11.786], [9.465, 2.635, 5.498], [1.8, 4.559, 11.009], [4.958, 1.707, 6.249], [1.26, 6.576, 5.549], [10.224, 6.617, 6.113], [4.724, 8.328, 11.001], [9.361, 2.127, 17.489], [5.654, 2.382, 10.208], [7.433, 2.101, 19.163], [5.891, 5.716, 7.217], [1.317, 1.88, 8.517], [0.708, 3.971, 7.021], [5.727, 10.314, 9.414], [4.396, 5.746, 12.61], [0.189, 0.71, 8.675], [9.818, 6.382, 7.685], [8.803, 7.969, 14.038], [0.458, 9.828, 7.842], [9.933, 0.17, 5.55], [6.508, 0.997, 10.217], [9.016, 1.282, 6.266], [1.486, 3.069, 11.489], [6.062, 6.858, 6.043], [10.382, 0.319, 10.186], [9.345, 1.273, 7.887], [4.539, 5.926, 8.109], [3.625, 7.732, 9.938], [2.402, 7.455, 7.578], [1.748, 2.296, 14.021], [9.585, 5.311, 5.375], [10.048, 10.374, 11.691], [3.175, 5.153, 11.692], [4.741, 8.423, 7.63], [4.293, 9.623, 11.922], [9.382, 5.578, 11.336], [5.104, 2.772, 8.731], [9.205, 8.355, 12.566], [5.697, 9.625, 5.552], [1.774, 3.389, 8.086], [10.427, 1.195, 12.596], [5.662, 4.224, 6.617], [5.693, 4.807, 12.824], [3.788, 7.325, 8.385], [5.988, 8.857, 10.094], [4.04, 4.408, 24.3], [7.54, 9.66, 24.318], [5.79, 1.743, 23.204], [7.54, 0.628, 22.926], [2.537, 7.177, 21.06], [3.948, 4.112, 16.08], [5.791, 8.366, 24.688], [4.041, 3.155, 22.715], [7.543, 8.41, 22.733], [5.821, 7.162, 21.003], [3.39, 7.923, 16.164], [5.788, 5.555, 24.733], [5.786, 0.309, 24.74], [7.434, 7.455, 18.866], [7.244, 4.782, 19.209], [2.577, 5.852, 19.595], [4.056, 8.542, 20.64], [5.756, 6.279, 19.04], [5.823, 9.74, 20.077], [4.04, 0.627, 22.918], [9.071, 6.135, 19.256], [0.694, 3.148, 20.586], [4.039, 9.662, 24.315], [0.539, 0.629, 22.919], [0.54, 4.409, 24.306], [7.679, 3.356, 20.709], [4.042, 8.407, 22.732], [5.929, 0.657, 18.492], [7.538, 4.407, 24.304], [5.621, 6.197, 16.948], [2.29, 0.312, 24.736], [2.149, 3.485, 18.781], [5.81, 2.481, 21.105], [2.471, 5.731, 17.296], [2.291, 6.998, 23.213], [9.286, 3.116, 24.679], [9.215, 2.007, 21.035], [10.28, 9.847, 15.806], [3.937, 3.092, 20.579], [9.108, 0.838, 19.194], [9.293, 8.368, 24.689], [7.54, 8.584, 20.628], [9.517, 4.351, 20.275], [8.541, 9.775, 11.948], [7.54, 5.883, 22.92], [9.289, 1.746, 23.208], [9.146, 5.026, 17.336], [9.291, 6.999, 23.214], [2.292, 5.556, 24.733], [2.506, 9.858, 14.826], [0.546, 1.396, 19.336], [8.958, 7.067, 20.997], [2.336, 1.901, 21.052], [2.291, 3.116, 24.671], [0.535, 3.156, 22.722], [9.291, 0.311, 24.74], [2.29, 1.745, 23.202], [7.539, 3.156, 22.718], [6.266, 2.114, 16.864], [9.29, 5.556, 24.734], [0.541, 5.88, 22.919], [0.649, 5.908, 18.955], [0.54, 8.406, 22.732], [7.902, 3.38, 17.38], [0.54, 9.663, 24.314], [5.79, 6.998, 23.212], [5.788, 3.114, 24.673], [2.35, 0.734, 18.829], [9.785, 7.395, 17.592], [4.036, 7.332, 18.99], [4.041, 5.881, 22.915], [2.29, 8.368, 24.686], [1.78, 9.588, 17.705], [4.984, 0.882, 14.695], [4.005, 6.162, 16.016], [8.978, 9.831, 20.411], [8.986, 7.117, 11.543], [2.192, 1.619, 16.824], [6.935, 2.579, 13.142], [4.448, 4.802, 19.598], [2.206, 4.469, 21.014], [4.196, 1.705, 19.043], [2.875, 9.924, 20.132], [10.202, 1.782, 15.189], [2.406, 3.436, 16.883], [4.413, 9.719, 15.416], [3.876, 6.06, 14.128], [8.023, 3.251, 15.417], [5.722, 8.623, 14.914], [7.824, 0.503, 14.984], [0.797, 4.088, 16.145], [0.893, 7.104, 15.59], [0.396, 5.947, 16.971], [7.731, 10.311, 18.013], [8.0, 8.615, 16.127], [1.387, 8.974, 16.021], [4.82, 10.121, 17.206], [6.657, 1.845, 14.899]]}, "run_times": ["melt and quench of 2 cells with the learned potential PET-MAD, 64 runs (170 atoms): 3,037 to 6,193 s each on 4 vCPUs (AMD EPYC, Intel Xeon).", "r²SCAN relaxation, 128 runs (170 atoms): 350 to 2,711 s each on 16 vCPUs (AMD EPYC, Intel Xeon).", "HSE06 single point, 4 runs (170 atoms): 1,071 to 3,193 s each on 16 vCPUs (AMD EPYC, Intel Xeon)."]}